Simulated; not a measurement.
{"formula": "Mg2Zr3NiIr2Al", "space_group": "Amm2", "property": "plasma frequency and Fermi velocity", "method": {"name": "r²SCAN", "program": "The DFT code and BoltzTraP2 26.3.1", "known_error": "In our tests on 28 metals, its plasma frequencies missed the measured ones by 13% in the median and were mostly too high, most of all in the magnets Fe and FeSn, at 1.7 and 2.6 times the measured."}, "notes": ["BoltzTraP2 interpolated the bands from 560 irreducible k-points. The sums over the Fermi surface are at 300 K, without spin–orbit coupling. The plasma frequency is Drude's, unscreened. All electrons are taken to have one mean free path λ, which isn't calculated. Correlations that make electrons heavier are left out."], "values": {"plasma_frequency_eV": 3.33, "rms_fermi_velocity_1e5_m_per_s": 3.38, "resistivity_times_mean_free_path_1e-16_ohm_m2": 16.7, "lowest_plasma_frequency_eV": 2.23, "highest_plasma_frequency_eV": 4.45, "resistivity_times_mean_free_path_along_best_axis_1e-16_ohm_m2": 10.6, "resistivity_times_mean_free_path_along_worst_axis_1e-16_ohm_m2": 30.6}, "structure": {"cell": {"a": 3.464, "b": 12.599, "c": 7.294}, "sites": [["Mg", "4d", 0, 0.1208, 0], ["Zr", "2b", 0.5, 0, 0.303], ["Zr", "4e", 0.5, 0.2013, 0.6684], ["Ni", "2b", 0.5, 0, 0.8458], ["Ir", "4d", 0, 0.1651, 0.379], ["Al", "2a", 0, 0, 0.6268]], "relaxed_in": "r²SCAN", "starting_structure": "a calculated one from the Open Quantum Materials Database"}, "ground_state": {"method": "r²SCAN", "program": "dft", "energy_above_hull_meV_per_atom": 39, "magnetic_order": "none"}, "notes_on_the_results": {"notes": ["The plasma frequency is 4.45 eV along a, 2.93 along b and 2.23 along c, with a root mean square of 3.33. On their own k-mesh, these sums have 0.66 states per eV and atom at the Fermi level.", "The resistivity times λ is 10.6 × 10⁻¹⁶ Ω m² along a, 19.0 along b and 30.6 along c, with a harmonic mean of 16.7."]}, "run_times": {"this_property": ["r²SCAN single point with band energies (9 atoms, 288 k-points, bands at 92 k-points): 30 s on 4 vCPUs (AMD EPYC).", "r²SCAN single point with band energies, 4 runs (9 atoms, 288 k-points): from 14 s (bands at 228 k-points) to 25 s (bands at 320 k-points) on 16 vCPUs (AMD EPYC), summing to 80 s.", "BoltzTraP2, band interpolation and Boltzmann transport, 3 runs (9 atoms, 6 bands): from 4 s (92 irreducible k-points) to 5 s (560 irreducible k-points) on 4 vCPUs (Intel Xeon), summing to 13 s.", "Together these used 24 vCPU-minutes."]}}